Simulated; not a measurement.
{"formula": "ZnSe", "space_group": "F-43m", "property": "a dopant's or impurity's charge states, levels and formation energy", "of": {"defect": "P on Zn's site"}, "series": ["Guests on Zn's site in ZnSe (F-43m)", "P on Zn's site in different crystals"], "results": {"r²SCAN": {"method": {"name": "r²SCAN supercell at one k-point, searched from several starting structures in PBEsol, corrected for its size, and set against HSE06's band edges, with the energies of the states that are stable or nearly so from a larger supercell of 128 atoms", "program": "VASP 6.6.1 for the supercells and the alignment of the band edges, and our DFT code for the host's permittivities, gap in HSE06 and competing phases, with our own scripts for the search, the relaxations and the size correction", "known_error": "As it's run here, against 16 measured levels of s and p elements on a site (12 in Si or Ge), this method was 0.09 eV off on average, or 7% of the gap (34% at worst), where guessing mid-gap is 31% off. That passed our mark. It gave no value for 2 more. The tests of the method as it's run here weren't blind: the calculation, and our rules for which values count, were refined after results on those cases had been seen, though nothing was fitted to them. Formation energies were checked only for 8 interstitial 3d metals in Si, and were 0.43 eV (16%) from measured ones on average, and mostly too low.", "formation_energies": "They are VASP's, all shifted by under 0.01 eV, which is our DFT code's difference from it on single points at a charge of +1, each with its own elements. That is because VASP's PAW files here are lighter."}, "values": {"host_band_gap_in_HSE06_eV": 2.42, "stable_charges": [3, 2, 1, 0, -1], "transition_levels": [{"charges": "+3/+2", "above_valence_band_eV": 0.12, "below_conduction_band_eV": 2.3}, {"charges": "+2/+1", "above_valence_band_eV": 0.36, "below_conduction_band_eV": 2.06}, {"charges": "+1/0", "above_valence_band_eV": 1.48, "below_conduction_band_eV": 0.95}, {"charges": "0/-1", "above_valence_band_eV": 2.03, "below_conduction_band_eV": 0.4}], "formation_energy_with_fermi_level_at_valence_band_top_eV": {"+3": 0.45, "+2": 0.57, "+1": 0.93, "0": 2.41, "-1": 4.43, "-2": 7.07, "-3": 9.93}, "formation_energy_with_fermi_level_in_mid_gap_eV": 2.14, "growth_for_these_energies": {"favours_the_defect": "most", "chemical_potentials_from_elements_at_0_K_eV": {"P": 0.0, "Zn": -1.5}, "in_equilibrium_with": ["solid PSe from the Materials Project"]}, "unpaired_electrons": {"+3": 0, "+2": 1, "+1": 0, "0": 1, "-1": 0}, "capture_of_a_carrier": {"charge_before": 0, "captures": "hole", "zero_phonon_line_eV": 1.48, "relaxation_energy_eV": 0.79, "mean_phonon_energy_meV": 12, "huang_rhys_factor": 66.9, "classical_barrier_to_nonradiative_capture_eV": 0.15, "emission_peak_if_radiative_eV": 0.68, "emission_width_at_300_K_eV": 0.48}}, "bader_charges": {"method": "Bader's partition of r²SCAN's density in our DFT code, on VASP's structures and spins, in units of e. They are usually much smaller than formal charges.", "by_the_cell's_charge": {"+3": {"guest": 0.54, "atom_that_it_replaces": 0.84, "nearest_neighbours": [{"element": "Se", "count": 4, "mean_charge": -0.45, "in_the_perfect_crystal": -0.84}]}, "+2": {"guest": 0.48, "atom_that_it_replaces": 0.84, "nearest_neighbours": [{"element": "Se", "count": 4, "mean_charge": -0.53, "in_the_perfect_crystal": -0.84}]}, "+1": {"guest": 0.47, "atom_that_it_replaces": 0.84, "nearest_neighbours": [{"element": "Se", "count": 4, "mean_charge": -0.64, "in_the_perfect_crystal": -0.84}]}, "0": {"guest": 0.28, "atom_that_it_replaces": 0.84, "nearest_neighbours": [{"element": "Se", "count": 3, "mean_charge": -0.68, "in_the_perfect_crystal": -0.84}]}, "−1": {"guest": 0.04, "atom_that_it_replaces": 0.84, "nearest_neighbours": [{"element": "Zn", "count": 1, "mean_charge": 0.75, "in_the_perfect_crystal": 0.84}, {"element": "Se", "count": 3, "mean_charge": -0.71, "in_the_perfect_crystal": -0.84}]}}}, "second_code": {"method": "Our DFT code repeated the stable states in r²SCAN as single points on VASP's structures and spins, with its own PAW files and its own energies of the elements. It then searched each for a lower electronic state, with the spin free and the atoms held. The structures, the band edges, any change in a larger supercell and any hydrogen-like estimate are taken from the first calculation, so those aren't checked.", "levels_above_valence_band": {"(+3/+2)": {"VASP_eV": 0.12, "dft_eV": 0.13, "difference_as_percent_of_the_gap": 0.6}, "(+2/+1)": {"VASP_eV": 0.36, "dft_eV": 0.37, "difference_as_percent_of_the_gap": 0.5}, "(+1/0)": {"VASP_eV": 1.48, "dft_eV": 1.5, "difference_as_percent_of_the_gap": 0.9}, "(0/−1)": {"VASP_eV": 2.03, "dft_eV": 2.01, "difference_as_percent_of_the_gap": -0.6}}, "formation_energy_from_the_elements_in_mid_gap": {"VASP_eV": 3.65, "dft_eV": 3.64, "difference_as_percent": -0.1}, "search_by_charge": {"+3": "It found no state more than 0.05 eV lower.", "+2": "It found no state more than 0.05 eV lower.", "+1": "It found no state more than 0.05 eV lower.", "0": "It found no state more than 0.05 eV lower.", "−1": "It found no state more than 0.05 eV lower."}}, "g0w0": {"method": "Our DFT code ran G₀W₀ from r²SCAN, without spin–orbit coupling, on the host's own cell, with a k-mesh of 4×4×4, and on the defect's closed shells, with the supercell's 54 sites and one k-point. A closed shell's quasiparticle gives the level with the atoms held, and our own code corrects that for the cell's size, taking its charge as a point. VASP's energy of the relaxation that follows is added where an electron leaves, and subtracted where one arrives. A level that takes several electrons at once is the mean of its steps. These levels weren't converged in the cell's size or checked against measurements, and a d or f level can depend strongly on the functional from which G₀W₀ starts.", "host's_gap_eV": 2.77, "levels": {"(+3/+2)": {"r²SCAN's_level_as_percent_of_HSE06's_gap": 5, "G₀W₀'s_level_above_its_valence_band_eV": 0.4, "as_percent_of_its_gap": 14, "steps": [{"from_charge": 3, "to_charge": 2, "G₀W₀'s_level_with_the_atoms_held_eV": 0.96, "r²SCAN's_relaxation_energy_eV": 0.62, "change_in_a_larger_supercell_eV": 0.05}]}, "(+2/+1)": {"r²SCAN's_level_as_percent_of_HSE06's_gap": 15, "G₀W₀'s_level_above_its_valence_band_eV": 0.54, "as_percent_of_its_gap": 20, "steps": [{"from_charge": 1, "to_charge": 2, "G₀W₀'s_level_with_the_atoms_held_eV": 0.08, "r²SCAN's_relaxation_energy_eV": 0.36, "change_in_a_larger_supercell_eV": 0.1}]}, "(+1/0)": {"r²SCAN's_level_as_percent_of_HSE06's_gap": 61, "G₀W₀'s_level_above_its_valence_band_eV": 1.76, "as_percent_of_its_gap": 64, "steps": [{"from_charge": 1, "to_charge": 0, "G₀W₀'s_level_with_the_atoms_held_eV": 2.8, "r²SCAN's_relaxation_energy_eV": 1.05, "change_in_a_larger_supercell_eV": 0.01}]}, "(0/−1)": {"r²SCAN's_level_as_percent_of_HSE06's_gap": 84, "G₀W₀'s_level_above_its_valence_band_eV": 2.19, "as_percent_of_its_gap": 79, "steps": [{"from_charge": -1, "to_charge": 0, "G₀W₀'s_level_with_the_atoms_held_eV": 1.4, "r²SCAN's_relaxation_energy_eV": 0.8, "change_in_a_larger_supercell_eV": -0.01}]}}}}, "HSE06": {"method": {"name": "HSE06 supercell at one k-point, with the atoms relaxed from where r²SCAN left them after a search in PBEsol, and corrected for its size, with r²SCAN's changes of energy in a larger supercell of 128 atoms", "program": "Our DFT code, after the semilocal runs in VASP 6.6.1, with our own scripts for the search, the relaxations and the size correction", "known_error": "As it's run here, against 18 measured levels of s and p elements on a site (13 in Si or Ge), this method was 0.08 eV off on average, or 9% of the gap (36% at worst), and mostly too high, where guessing mid-gap is 32% off. That passed our mark. The tests of the method as it's run here weren't blind: the calculation, and our rules for which values count, were refined after results on those cases had been seen, though nothing was fitted to them."}, "values": {"host_band_gap_eV": 2.42, "stable_charges": [3, 2, 1, 0, -1], "transition_levels": [{"charges": "+3/+2", "above_valence_band_eV": 0.27, "below_conduction_band_eV": 2.15}, {"charges": "+2/+1", "above_valence_band_eV": 0.44, "below_conduction_band_eV": 1.98}, {"charges": "+1/0", "above_valence_band_eV": 1.54, "below_conduction_band_eV": 0.88}, {"charges": "0/-1", "above_valence_band_eV": 2.07, "below_conduction_band_eV": 0.36}], "capture_of_a_carrier": {"charge_before": 0, "captures": "hole", "zero_phonon_line_eV": 1.54, "relaxation_energy_eV": 0.9, "mean_phonon_energy_meV": 12, "huang_rhys_factor": 74.5, "classical_barrier_to_nonradiative_capture_eV": 0.11, "emission_peak_if_radiative_eV": 0.64, "emission_width_at_300_K_eV": 0.51}}}, "DD-RSH-CAM": {"method": {"name": "DD-RSH-CAM supercell at one k-point, with the atoms relaxed from where r²SCAN left them after a search in PBEsol, and corrected for its size, with r²SCAN's changes of energy in a larger supercell of 128 atoms", "program": "Our DFT code, after the semilocal runs in VASP 6.6.1, with our own scripts for the search, the relaxations and the size correction", "known_error": "As it's run here, against 16 measured levels of s and p elements on a site (13 in Si or Ge), this method was 0.10 eV off on average, or 10% of the gap (42% at worst), and mostly too high, where guessing mid-gap is 31% off. That passed our mark. It gave no value for 2 more. The tests of the method as it's run here weren't blind: the calculation, and our rules for which values count, were refined after results on those cases had been seen, though nothing was fitted to them."}, "values": {"host_band_gap_eV": 3.08, "stable_charges": [3, 2, 1, 0, -1, -2], "transition_levels": [{"charges": "+3/+2", "above_valence_band_eV": 0.58, "below_conduction_band_eV": 2.5}, {"charges": "+2/+1", "above_valence_band_eV": 0.75, "below_conduction_band_eV": 2.33}, {"charges": "+1/0", "above_valence_band_eV": 1.88, "below_conduction_band_eV": 1.21}, {"charges": "0/-1", "above_valence_band_eV": 2.46, "below_conduction_band_eV": 0.62}, {"charges": "-1/-2", "above_valence_band_eV": 3.05, "below_conduction_band_eV": 0.03}], "capture_of_a_carrier": {"charge_before": 0, "captures": "hole", "zero_phonon_line_eV": 1.88, "relaxation_energy_eV": 0.93, "mean_phonon_energy_meV": 13, "huang_rhys_factor": 73.8, "classical_barrier_to_nonradiative_capture_eV": 0.24, "emission_peak_if_radiative_eV": 0.94, "emission_width_at_300_K_eV": 0.52}}}}, "formation_energy_from_the_elements_in_mid_gap": {"about": "The guest comes from its element at 0 K, and any atom that it replaces returns to its own, so no compound limits their chemical potentials. The Fermi level is in the middle of HSE06's gap, and each method has its own lowest charge there. The elements have r²SCAN's structures and magnetic orders in each method, but for weak moments and moves worth under 0.05 eV, and any change that r²SCAN found in a larger supercell is added in each. Unless it's noted otherwise, the r²SCAN and rev-vdW-DF2 values are VASP's, shifted by our DFT code's difference from it on single points in r²SCAN. The HSE06 value comes from the same code and supercells as its levels, with no dispersion forces. The rev-vdW-DF2 value comes from single points in VASP on r²SCAN's structures and spins, at each charge within 0.5 eV of the lowest in r²SCAN. HSE06's and rev-vdW-DF2's formation energies haven't been checked against measurements.", "r²SCAN": {"program": "VASP, shifted towards our DFT code", "charge": 1, "energy_eV": 3.64}, "HSE06": {"program": "our DFT code", "charge": 1, "energy_eV": 3.78, "by_charge_with_fermi_level_at_valence_band_top_eV": {"+3": 1.86, "+2": 2.13, "+1": 2.57, "0": 4.11, "−1": 6.18}}, "rev-vdW-DF2": {"program": "VASP, shifted towards our DFT code", "charge": 1, "energy_eV": 3.06}, "agreement": {"on_the_sign": "they agree", "spread_eV": 0.72, "spread_as_percent_of_the_mean_size": 21}}, "explaining_quantities": {"about": "These are for the first supercell, and the charges that came out stable, except those whose energy is only an estimate. Each functional relaxes from the last one's structure, and stops once it's predicted to gain under 8 meV more (16 in r²SCAN, after its first step), so distances may be a few hundredths of an Å off its own minimum, or still the last one's. One k-point can split bonds that should be equal, by as much as 6% for a soft centre in a narrow gap, and so a splitting of that size doesn't show a real distortion. A guest's move off its site may be false too. Orbitals are Kohn–Sham ones at the supercell's one k-point, which misses the band edges, and count from that functional's own valence-band top with no correction for the cell's charge, so they aren't transition levels. The nearest atoms needn't all be bonded.", "host_band_edges_on_r²SCAN's_structure_with_the_mean_potentials_aligned": {"r²SCAN": {"valence_band_top_eV": 0.0, "conduction_band_bottom_eV": 1.86}, "HSE06": {"valence_band_top_eV": -0.34, "conduction_band_bottom_eV": 2.08}}, "host_static_permittivity_in_r²SCAN_principal_values": [9.5, 9.5, 9.5], "r²SCAN": {"moments_and_shares": "within VASP's atomic spheres", "nearest_atoms_of_the_replaced_atom_Å": {"Se": [2.45, 2.45, 2.46, 2.46]}, "by_charge": {"+3": {"nearest_atoms_Å": {"Se": [2.27, 2.27, 2.28, 2.28]}, "guest_off_its_site_Å": 0.01, "largest_move_of_a_host_atom_Å": 0.19, "the_cell's_moment_μB": 0, "highest_filled_orbital": {"eV": -0.2, "percent_on_the_guest": 0}, "lowest_empty_orbital": {"eV": 0.92, "percent_on_the_guest": 23}}, "+2": {"no_atom_moved_in_this_functional": true, "nearest_atoms_Å": {"Se": [2.36, 2.38, 2.47, 2.48]}, "guest_off_its_site_Å": 0.04, "largest_move_of_a_host_atom_Å": 0.12, "the_cell's_moment_μB": 1, "moment_on_the_guest_μB": 0.13, "highest_filled_orbital": {"eV": 0.05, "percent_on_the_guest": 18}, "lowest_empty_orbital": {"eV": 0.58, "percent_on_the_guest": 19}}, "+1": {"no_atom_moved_in_this_functional": true, "nearest_atoms_Å": {"Se": [2.42, 2.44, 2.59, 2.6]}, "largest_move_of_a_host_atom_Å": 0.24, "the_cell's_moment_μB": 0, "highest_filled_orbital": {"eV": 0.22, "percent_on_the_guest": 16}, "lowest_empty_orbital": {"eV": 2.14, "percent_on_the_guest": 39}}, "0": {"no_atom_moved_in_this_functional": true, "nearest_atoms_Å": {"Se": [2.43, 2.52, 2.53, 3.04]}, "guest_off_its_site_Å": 0.83, "largest_move_of_a_host_atom_Å": 0.28, "the_cell's_moment_μB": 1, "moment_on_the_guest_μB": 0.33, "highest_filled_orbital": {"eV": 0.76, "percent_on_the_guest": 39}, "lowest_empty_orbital": {"eV": 1.95, "percent_on_the_guest": 50}}, "-1": {"nearest_atoms_Å": {"Zn": [2.34], "Se": [2.45, 2.55, 2.61]}, "guest_off_its_site_Å": 0.89, "largest_move_of_a_host_atom_Å": 1.05, "the_cell's_moment_μB": 0, "highest_filled_orbital": {"eV": 0.96, "percent_on_the_guest": 29}, "lowest_empty_orbital": {"eV": 2.54, "percent_on_the_guest": 32}}}}, "HSE06": {"moments_and_shares": "Hirshfeld's and Voronoi's, in our DFT code", "nearest_atoms_of_the_replaced_atom_Å": {"Se": [2.45, 2.45, 2.46, 2.46]}, "by_charge": {"+3": {"nearest_atoms_Å": {"Se": [2.25, 2.25, 2.26, 2.26]}, "guest_off_its_site_Å": 0.02, "largest_move_of_a_host_atom_Å": 0.21, "the_cell's_moment_μB": 0, "highest_filled_orbital": {"eV": -0.25, "percent_on_the_guest": 0}, "lowest_empty_orbital": {"eV": 1.66, "percent_on_the_guest": 17}}, "+2": {"nearest_atoms_Å": {"Se": [2.32, 2.33, 2.44, 2.45]}, "guest_off_its_site_Å": 0.05, "largest_move_of_a_host_atom_Å": 0.17, "the_cell's_moment_μB": 1, "moment_on_the_guest_μB": 0.15, "highest_filled_orbital": {"eV": 0.36, "percent_on_the_guest": 17}, "lowest_empty_orbital": {"eV": 1.32, "percent_on_the_guest": 16}}, "+1": {"nearest_atoms_Å": {"Se": [2.37, 2.4, 2.56, 2.57]}, "largest_move_of_a_host_atom_Å": 0.22, "the_cell's_moment_μB": 0, "highest_filled_orbital": {"eV": 0.42, "percent_on_the_guest": 15}, "lowest_empty_orbital": {"eV": 2.84, "percent_on_the_guest": 37}}, "0": {"nearest_atoms_Å": {"Se": [2.4, 2.5, 2.51, 3.05]}, "guest_off_its_site_Å": 0.84, "largest_move_of_a_host_atom_Å": 0.26, "the_cell's_moment_μB": 1, "moment_on_the_guest_μB": 0.58, "highest_filled_orbital": {"eV": 0.78, "percent_on_the_guest": 38}, "lowest_empty_orbital": {"eV": 2.46, "percent_on_the_guest": 52}}, "-1": {"nearest_atoms_Å": {"Zn": [2.38], "Se": [2.43, 2.52, 2.6]}, "guest_off_its_site_Å": 0.88, "largest_move_of_a_host_atom_Å": 1.01, "the_cell's_moment_μB": 0, "highest_filled_orbital": {"eV": 1.05, "percent_on_the_guest": 31}, "lowest_empty_orbital": {"eV": 3.24, "percent_on_the_guest": 32}}}}, "DD-RSH-CAM": {"moments_and_shares": "Hirshfeld's and Voronoi's, in our DFT code", "nearest_atoms_of_the_replaced_atom_Å": {"Se": [2.45, 2.45, 2.46, 2.46]}, "by_charge": {"+3": {"nearest_atoms_Å": {"Se": [2.24, 2.24, 2.25, 2.25]}, "guest_off_its_site_Å": 0.01, "largest_move_of_a_host_atom_Å": 0.22, "the_cell's_moment_μB": 0, "highest_filled_orbital": {"eV": -0.26, "percent_on_the_guest": 0}, "lowest_empty_orbital": {"eV": 2.16, "percent_on_the_guest": 17}}, "+2": {"nearest_atoms_Å": {"Se": [2.31, 2.32, 2.42, 2.44]}, "guest_off_its_site_Å": 0.07, "largest_move_of_a_host_atom_Å": 0.19, "the_cell's_moment_μB": 1, "moment_on_the_guest_μB": 0.15, "highest_filled_orbital": {"eV": 0.47, "percent_on_the_guest": 17}, "lowest_empty_orbital": {"eV": 1.83, "percent_on_the_guest": 16}}, "+1": {"nearest_atoms_Å": {"Se": [2.37, 2.39, 2.56, 2.57]}, "largest_move_of_a_host_atom_Å": 0.25, "the_cell's_moment_μB": 0, "highest_filled_orbital": {"eV": 0.52, "percent_on_the_guest": 16}, "lowest_empty_orbital": {"eV": 3.35, "percent_on_the_guest": 37}}, "0": {"nearest_atoms_Å": {"Se": [2.38, 2.48, 2.49, 3.01]}, "guest_off_its_site_Å": 0.84, "largest_move_of_a_host_atom_Å": 0.28, "the_cell's_moment_μB": 1, "moment_on_the_guest_μB": 0.58, "highest_filled_orbital": {"eV": 0.91, "percent_on_the_guest": 38}, "lowest_empty_orbital": {"eV": 2.99, "percent_on_the_guest": 51}}, "-1": {"nearest_atoms_Å": {"Zn": [2.41], "Se": [2.41, 2.49, 2.59]}, "guest_off_its_site_Å": 0.89, "largest_move_of_a_host_atom_Å": 0.96, "the_cell's_moment_μB": 0, "highest_filled_orbital": {"eV": 1.24, "percent_on_the_guest": 33}, "lowest_empty_orbital": {"eV": 3.81, "percent_on_the_guest": 33}}, "-2": {"nearest_atoms_Å": {"Zn": [2.37, 2.55], "Se": [2.47, 2.6]}, "guest_off_its_site_Å": 1.5, "largest_move_of_a_host_atom_Å": 1.08, "the_cell's_moment_μB": 1, "moment_on_the_guest_μB": 0.6, "highest_filled_orbital": {"eV": 1.08, "percent_on_the_guest": 33}, "lowest_empty_orbital": {"eV": 3.2, "percent_on_the_guest": 50}}}}}, "structure": {"host": {"relaxed_in": "r²SCAN", "relaxed_by": "our DFT code", "cell": {"a": 5.667}, "sites": [["Zn", "4a", 0, 0, 0], ["Se", "4c", 0.25, 0.25, 0.25]], "starting_structure": "a measured one from the Crystallography Open Database"}, "defect_in_r²SCAN": {"supercell_vectors_Å": [[-8.5, 0.0, 8.5], [0.0, 8.5, 8.5], [-8.5, 8.5, 0.0]], "the_16_nearest_atoms_from_the_guest_by_charge_Å": {"+3": [["Se", -1.3, 1.31, -1.32], ["Se", 1.32, 1.3, 1.31], ["Se", 1.32, -1.32, -1.3], ["Se", -1.3, -1.34, 1.32], ["Zn", -2.89, -2.9, -0.12], ["Zn", -0.11, -2.9, -2.89], ["Zn", -2.89, 0.12, 2.9], ["Zn", 2.9, -2.9, 0.12], ["Zn", 0.12, -2.9, 2.89], ["Zn", -2.89, -0.11, -2.9], ["Zn", 2.9, -0.11, 2.9], ["Zn", -2.91, 2.91, 0.12], ["Zn", 2.92, 0.12, -2.91], ["Zn", -0.12, 2.91, 2.92], ["Zn", 2.92, 2.91, -0.12], ["Zn", 0.13, 2.92, -2.93]], "+2": [["Se", -1.35, 1.4, -1.35], ["Se", 1.35, 1.42, 1.35], ["Se", 1.45, -1.37, -1.46], ["Se", -1.47, -1.38, 1.45], ["Zn", 2.86, -2.84, 0.04], ["Zn", 0.04, -2.84, 2.87], ["Zn", 2.85, -0.04, 2.86], ["Zn", -0.05, -2.84, -2.88], ["Zn", -2.88, -2.84, -0.05], ["Zn", -2.87, -0.05, -2.87], ["Zn", -0.1, 2.91, 2.88], ["Zn", 2.88, 2.91, -0.1], ["Zn", 2.89, 0.11, -2.9], ["Zn", -2.9, 0.1, 2.89], ["Zn", 0.09, 2.91, -2.89], ["Zn", -2.89, 2.92, 0.1]], "+1": [["Se", -1.36, 1.48, -1.36], ["Se", 1.33, 1.56, 1.33], ["Se", 1.53, -1.31, -1.63], ["Se", -1.64, -1.32, 1.53], ["Zn", 2.82, -2.72, -0.07], ["Zn", -0.08, -2.72, 2.83], ["Zn", 2.79, 0.09, 2.8], ["Zn", -0.03, -2.73, -2.92], ["Zn", -2.93, -2.74, -0.02], ["Zn", -2.87, 0.05, -2.86], ["Zn", -0.11, 2.99, 2.82], ["Zn", 2.82, 2.99, -0.11], ["Zn", 0.05, 2.96, -2.88], ["Zn", -2.89, 2.96, 0.05], ["Zn", 2.88, 0.19, -2.97], ["Zn", -2.98, 0.19, 2.88]], "0": [["Se", 1.02, 1.96, 1.01], ["Se", 1.2, -0.9, -2.02], ["Se", -2.04, -0.91, 1.2], ["Se", -1.71, 1.85, -1.71], ["Zn", -0.46, -2.28, 2.47], ["Zn", 2.47, -2.29, -0.45], ["Zn", 2.44, 0.54, 2.44], ["Se", 0.97, -3.63, 0.97], ["Zn", -0.4, -2.26, -3.3], ["Zn", -3.31, -2.26, -0.4], ["Se", 3.84, -0.85, 0.98], ["Se", 0.98, -0.85, 3.84], ["Zn", -0.49, 3.41, 2.41], ["Zn", 2.4, 3.41, -0.49], ["Zn", 2.47, 0.66, -3.37], ["Zn", -3.38, 0.65, 2.48]], "-1": [["Zn", -0.34, -1.55, -1.73], ["Se", -1.12, 1.97, -0.95], ["Se", -1.38, -0.82, 1.98], ["Se", 2.06, -0.9, -1.32], ["Se", 1.59, 2.09, 1.85], ["Zn", -2.74, -2.23, 0.54], ["Zn", -2.65, 0.7, -2.41], ["Zn", 3.2, -2.12, 0.4], ["Se", -1.25, -3.6, -0.86], ["Zn", 0.21, -2.12, 3.31], ["Se", -1.21, -0.7, -3.82], ["Zn", 3.29, 0.8, -2.43], ["Zn", 0.34, 3.48, -2.32], ["Se", -4.03, -0.74, -0.94], ["Se", 1.68, -3.47, 1.84], ["Zn", -2.48, 3.47, 0.54]]}}}, "notes": {"on all the methods": ["Charges from +3 to −3 were calculated, in a supercell of 54 atoms whose images lie 12.0 Å apart. There, at one mean-value k-point, away from Γ, VASP relaxed 116 defect structures with PBEsol, and then, with r²SCAN, the best at each charge that the defect held. A relaxation stops, often at its first step in the second functional, once it is predicted to gain under 4 meV more in the first or 8 meV in the second (16 after its first step), and that gain is counted. One that runs out of steps may have up to 50 meV left. The size correction (after Kumagai and Oba) uses a static permittivity of 9.5. Of the structures in PBEsol, 68 began from random distortions, at charges of +3, +2, +1, 0, −1, −2 and −3. Where PBEsol left other forms near the best there, the lowest few were relaxed in r²SCAN too. Last, 16 in PBEsol began from the best structure of a nearby charge. That stage found no clearly lower state that is counted.", "Only the nearest neighbours are listed, so longer bonds may be left out.", "Every value leaves out spin–orbit coupling, which in r²SCAN narrows the host's gap by 0.12 eV (7%).", "The host was relaxed with its symmetry kept. On a coarser k-mesh that both codes took, VASP's gap with the supercell's PAW files differs from our DFT code's in HSE06 by −0.020 eV (−0.8%), and in DD-RSH-CAM by −0.033 eV (−1.1%).", "DD-RSH-CAM's share of exact exchange comes from the electronic permittivity in r²SCAN, and wasn't made self-consistent. Fitted to the screening in the random-phase approximation on r²SCAN's bands, its inverse range is 1.23 Å⁻¹.", "The search can still miss a lower structure. In 91 settled defects of a random sample, twelve further random starting structures at each charge that they held lowered the least energy at some Fermi level by over 0.1 eV in 11, in r²SCAN's first supercell. The median of those falls was 0.4 eV (17% of the gap), and the largest 1.9 eV. Counting unstable charges too, 27 of 424 states fell by over 0.1 eV. This record's values include no such further random structures.", "To scale any error here, 0.1 eV is 4.1% of this crystal's gap in HSE06. The tests and other runs of ours that the methods' notes cite mostly used earlier builds of the programs."], "on r²SCAN": ["Aligned by the mean electrostatic potential, HSE06's valence-band top lies 0.34 eV below r²SCAN's, and its conduction-band bottom 0.22 eV above r²SCAN's, whose gap is 1.86 eV with the supercell's settings. Unless it is said below, a deep level stays put while those edges move, so its depth changes by that edge's shift.", "With r²SCAN, VASP also relaxed the states that are stable or nearly so in a larger supercell, of 128 atoms whose images lie 16.0 Å apart, and corrected them likewise. That changed their energies by −0.04 eV at +3, +0.01 eV at +2, +0.11 eV at +1, +0.12 eV at 0, +0.12 eV at −1 and +0.33 eV at −2. The results include those changes, while the structures and the relaxation that follows a capture are the first cell's. Any other charge takes the change of the nearest one that was repeated. Counting from the valence-band top, the first cell alone gave (+3/+2) at 0.07 eV; (+2/+1) at 0.26 eV; (+1/0) at 1.46 eV; (0/−1) at 2.03 eV. A still larger cell might move (+2/+1) and the formation energy by up to as much again, either way.", "At a charge of +3, it has 4 Se at 2.27 Å, where Zn had 4 Se at 2.45 Å. At a charge of +2, with one unpaired electron and 86% of the atoms' spin on four Se and one P, it has 4 Se at 2.36 to 2.48 Å, where Zn had 4 Se at 2.45 Å. At a charge of +1, it has 4 Se at 2.42 to 2.60 Å, where Zn had 4 Se at 2.45 Å. At a charge of 0, with one unpaired electron and 60% of the atoms' spin on one P, it has 3 Se at 2.43 to 2.53 Å, where Zn had 4 Se at 2.45 Å (of which 1 Se is now 3.04 Å away), and lies 0.8 Å off the site. At a charge of −1, it has 1 Zn at 2.34 Å and 3 Se at 2.45 to 2.61 Å, where Zn had 4 Se at 2.45 Å (of which 1 Se is now 3.21 Å away), and lies 0.9 Å off the site, and one Zn atom has moved 1.0 Å towards the defect's site.", "At a charge of −3 it or the atoms near it can rearrange, but the best such structure that was found misses being stable by 0.66 eV where it comes nearest: it has 2 Zn at 2.28 Å and 1 Se at 2.38 Å, where Zn had 4 Se at 2.45 Å (of which 3 Se are now 2.87 to 3.50 Å away), and lies 1.8 Å off the site, and one Se atom has moved 1.5 Å away from the defect's site.", "At a charge of 0 the defect can capture a hole from the valence-band top, which frees 1.48 eV. The atoms then move, by 5.0 amu^½ Å in mass-weighted distance, and give 0.79 eV to phonons, so the emission peaks at 0.68 eV. Of that relaxation, 0.07 eV is the correction for the cell's size, mostly for the ions' polarisation beyond it. The motion and its forces are only those within the cell. By the forces that set off that motion, the phonons' mean energy is 12 meV, and so the Huang–Rhys factor is 67. That makes the band 0.23 eV wide at half its height in the cold, and 0.48 eV at 300 K. The two states' parabolas cross 0.15 eV up, which is the classical barrier to capture without light. Any error in HSE06's gap passes into these energies. Stiff modes rule the phonons' mean energy, so the Huang–Rhys factor is a lower bound. In our tests of an earlier version of this method in GaN, emission peaks were 0.15 to 0.9 eV too low, or 4 to 26% of its gap.", "That near the valence-band top, and at so high a charge, (+3/+2) may not lie in the gap at all, given the error of the correction for the cell's size.", "The size correction reaches 1.8 eV in the first supercell, so the energy at a charge of +3 is less sure. The level (+3/+2) lies inside r²SCAN's own valence band, and would leave the gap if it moved with that edge to HSE06's. HSE06 often makes so wide a gap too narrow, by a few tenths of an eV or, in the widest, by over 2 eV, so levels may lie further from one edge or both than is given, and one just inside the true gap may be missed. The edges' error also passes into the formation energies of charged states, and of those with a shallow or localised carrier.", "The chemical potentials rest on energies at 0 K in r²SCAN, by our DFT code, of the elements, the host and any competing phases, each relaxed within its symmetry and searched for lower magnetic states in small cells. Those phases were picked from lists of known and predicted crystals by earlier calculations and learned potentials' estimates, so one may have been missed. Unmeasured cells that seem to be only the host with a little of the guest weren't counted.", "The formation energy depends only on the difference between the two chemical potentials, and other pairs may give the same."], "on HSE06": ["Our DFT code then relaxed the perfect cell and eight of the defect's structures in HSE06, on the same lattice. The perfect cell's atoms hardly moved. The valence-band top is the perfect cell's highest level, moved by HSE06's step from its k-point to the true top, and the gap of 2.4 eV is HSE06's by our DFT code.", "At each structure's end our DFT code searched for a lower electronic state, with the net spin free. The atoms were held in that search, so it can miss a state that is lower only once they have moved. For the states that count it found none more than 0.03 eV lower.", "With r²SCAN, VASP also relaxed the states that are stable or nearly so in a larger supercell, of 128 atoms whose images lie 16.0 Å apart, and corrected them likewise. That changed their energies by −0.04 eV at +3, +0.01 eV at +2, +0.11 eV at +1, +0.12 eV at 0, +0.12 eV at −1 and +0.33 eV at −2. HSE06 wasn't run in that cell, and its energies at those charges are given the same changes. A still larger cell might move a level by up to as much again, either way. Any other charge takes the change of the nearest one that was repeated.", "As the Fermi level rises through the gap, the defect's charge goes from +3 to +2, then +1, then 0, then −1. (+3/+2) lies 0.27 eV above the valence-band top and 2.15 eV below the conduction-band bottom. (+2/+1) lies 0.44 eV above the valence-band top and 1.98 eV below the conduction-band bottom. (+1/0) lies 1.54 eV above the valence-band top and 0.88 eV below the conduction-band bottom. (0/−1) lies 2.07 eV above the valence-band top and 0.36 eV below the conduction-band bottom.", "Counting from the valence-band top, the study from r²SCAN's energies, in the same gap, has (+3/+2) at 0.12 eV; (+2/+1) at 0.36 eV; (+1/0) at 1.48 eV; (0/−1) at 2.03 eV.", "At a charge of +3, it has 4 Se at 2.26 Å, where Zn had 4 Se at 2.45 Å. At a charge of +2, with one unpaired electron and 70% of the atoms' spin on three Se and one P, it has 4 Se at 2.32 to 2.45 Å, where Zn had 4 Se at 2.45 Å. At a charge of +1, it has 4 Se at 2.37 to 2.57 Å, where Zn had 4 Se at 2.45 Å. At a charge of 0, with one unpaired electron and 58% of the atoms' spin on one P, it has 3 Se at 2.40 to 2.51 Å, where Zn had 4 Se at 2.45 Å (of which 1 Se is now 3.05 Å away), and lies 0.8 Å off the site. At a charge of −1, it has 1 Zn at 2.38 Å and 3 Se at 2.43 to 2.60 Å, where Zn had 4 Se at 2.45 Å (of which 1 Se is now 3.17 Å away), and lies 0.9 Å off the site, and one Zn atom has moved 1.0 Å towards the defect's site.", "At a charge of −3 it can rearrange, but the best such structure that was found misses being stable by 0.72 eV where it comes nearest: it has 2 Zn at 2.29 Å and 1 Se at 2.36 Å, where Zn had 4 Se at 2.45 Å (of which 3 Se are now 2.86 to 3.46 Å away), and lies 1.8 Å off the site, and one Se atom has moved 1.5 Å away from the defect's site.", "The defect's own relaxation in HSE06 gained 0.01 eV at +3, 0.02 eV at +2, 0.02 eV at +1, 0.01 eV at 0, 0.02 eV at −1, 0.03 eV at −2 and 0.03 eV at −3.", "At a charge of 0 the defect can capture a hole from the valence-band top, which frees 1.54 eV. The atoms then move, by 5.0 amu^½ Å in mass-weighted distance, and give 0.90 eV to phonons, so the emission peaks at 0.64 eV. Of that relaxation, 0.07 eV is the correction for the cell's size, mostly for the ions' polarisation beyond it. The motion and its forces are only those within the cell. By the forces that set off that motion, the phonons' mean energy is 12 meV, and so the Huang–Rhys factor is 74. That makes the band 0.25 eV wide at half its height in the cold, and 0.51 eV at 300 K. The two states' parabolas cross 0.11 eV up, which is the classical barrier to capture without light. Any error in HSE06's gap passes into these energies. Stiff modes rule the phonons' mean energy, so the Huang–Rhys factor is a lower bound. This hybrid's light, as it's calculated here, wasn't checked against measurement.", "That near the valence-band top, and at so high a charge, (+3/+2) may not lie in the gap at all, given the error of the correction for the cell's size.", "The charge +2 is stable by only 0.08 eV, which is within this method's error, so it may not be stable at all. HSE06 often makes so wide a gap too narrow, by a few tenths of an eV or, in the widest, by over 2 eV, so levels may lie further from one edge or both than is given, and one just inside the true gap may be missed."], "on DD-RSH-CAM": ["Our DFT code then relaxed the perfect cell and eight of the defect's structures in DD-RSH-CAM, on the same lattice. The perfect cell's atoms hardly moved. The valence-band top is the perfect cell's highest level, moved by DD-RSH-CAM's step from its k-point to the true top, and the gap of 3.1 eV is DD-RSH-CAM's by our DFT code. DD-RSH-CAM's share of exact exchange falls from 100% at short range to 16% at long range, which is the inverse of the crystal's electronic permittivity, and is half way between at 0.4 Å.", "At each structure's end our DFT code searched for a lower electronic state, with the net spin free. The atoms were held in that search, so it can miss a state that is lower only once they have moved. For the states that count it found none more than 0.03 eV lower.", "With r²SCAN, VASP also relaxed the states that are stable or nearly so in a larger supercell, of 128 atoms whose images lie 16.0 Å apart, and corrected them likewise. That changed their energies by −0.04 eV at +3, +0.01 eV at +2, +0.11 eV at +1, +0.12 eV at 0, +0.12 eV at −1 and +0.33 eV at −2. DD-RSH-CAM wasn't run in that cell, and its energies at those charges are given the same changes. A still larger cell might move a level by up to as much again, either way. Any other charge takes the change of the nearest one that was repeated.", "As the Fermi level rises through the gap, the defect's charge goes from +3 to +2, then +1, then 0, then −1, then −2. (+3/+2) lies 0.58 eV above the valence-band top and 2.50 eV below the conduction-band bottom. (+2/+1) lies 0.75 eV above the valence-band top and 2.33 eV below the conduction-band bottom. (+1/0) lies 1.88 eV above the valence-band top and 1.21 eV below the conduction-band bottom. (0/−1) lies 2.46 eV above the valence-band top and 0.62 eV below the conduction-band bottom. (−1/−2) lies 3.05 eV above the valence-band top and 0.03 eV below the conduction-band bottom.", "Counting from the valence-band top, the study from r²SCAN's energies, in HSE06's gap of 2.4 eV, has (+3/+2) at 0.12 eV; (+2/+1) at 0.36 eV; (+1/0) at 1.48 eV; (0/−1) at 2.03 eV. That puts (+3/+2) 2.30 eV, (+2/+1) 2.06 eV, (+1/0) 0.95 eV and (0/−1) 0.39 eV below HSE06's conduction-band bottom.", "At a charge of +3, it has 4 Se at 2.24 Å, where Zn had 4 Se at 2.45 Å. At a charge of +2, with one unpaired electron and 72% of the atoms' spin on three Se and one P, it has 4 Se at 2.31 to 2.44 Å, where Zn had 4 Se at 2.45 Å. At a charge of +1, it has 4 Se at 2.37 to 2.57 Å, where Zn had 4 Se at 2.45 Å. At a charge of 0, with one unpaired electron and 57% of the atoms' spin on one P, it has 3 Se at 2.38 to 2.49 Å, where Zn had 4 Se at 2.45 Å (of which 1 Se is now 3.01 Å away), and lies 0.8 Å off the site. At a charge of −1, it has 1 Zn at 2.41 Å and 3 Se at 2.41 to 2.59 Å, where Zn had 4 Se at 2.45 Å (of which 1 Se is now 3.16 Å away), and lies 0.9 Å off the site, and one Zn atom has moved 1.0 Å towards the defect's site.", "At a charge of −3 it can rearrange, but the best such structure that was found misses being stable by 0.16 eV where it comes nearest: it has 2 Zn at 2.31 Å and 1 Se at 2.36 Å, where Zn had 4 Se at 2.45 Å (of which 3 Se are now 2.84 to 3.42 Å away), and lies 1.8 Å off the site, and one Se atom has moved 1.5 Å away from the defect's site.", "The defect's own relaxation in DD-RSH-CAM gained 0.03 eV at +3, 0.05 eV at +2, 0.05 eV at +1, 0.02 eV at 0, 0.07 eV at −1, 0.07 eV at −2 and 0.07 eV at −3.", "At a charge of 0 the defect can capture a hole from the valence-band top, which frees 1.88 eV. The atoms then move, by 5.0 amu^½ Å in mass-weighted distance, and give 0.93 eV to phonons, so the emission peaks at 0.94 eV. Of that relaxation, 0.08 eV is the correction for the cell's size, mostly for the ions' polarisation beyond it. The motion and its forces are only those within the cell. By the forces that set off that motion, the phonons' mean energy is 13 meV, and so the Huang–Rhys factor is 74. That makes the band 0.26 eV wide at half its height in the cold, and 0.52 eV at 300 K. The two states' parabolas cross 0.24 eV up, which is the classical barrier to capture without light. Any error in DD-RSH-CAM's gap passes into these energies. Stiff modes rule the phonons' mean energy, so the Huang–Rhys factor is a lower bound. This hybrid's light, as it's calculated here, wasn't checked against measurement.", "That near the conduction-band bottom, and at so high a charge, (−1/−2) may not lie in the gap at all, given the error of the correction for the cell's size.", "The charge +2 is stable by only 0.09 eV, which is within this method's error, so it may not be stable at all."]}, "run_times": ["HSE06 single point, with a search for lower states, in our DFT code, 2 runs (54 atoms): 165 to 348 s each on 8 vCPUs (AMD EPYC, Intel Xeon).", "HSE06 relaxation, with a search for lower states, in our DFT code, 9 runs (54 atoms): 67 to 1,753 s each on 8 vCPUs (AMD EPYC, Intel Xeon).", "HSE06 band edges of the host in our DFT code (2 atoms): 4 s on 16 vCPUs (AMD EPYC).", "DD-RSH-CAM single point, with a search for lower states, in our DFT code, 2 runs (54 atoms): 87 to 207 s each on 8 vCPUs (AMD EPYC).", "DD-RSH-CAM relaxation, with a search for lower states, in our DFT code, 9 runs (54 atoms): 143 to 2,590 s each on 8 vCPUs (AMD EPYC, Intel Xeon).", "DD-RSH-CAM band edges of the host in our DFT code (2 atoms): 8 s on 16 vCPUs (AMD EPYC).", "HSE06 single point of a reference in our DFT code, 2 runs (2 to 4 atoms): 9 to 15 s each on 8 vCPUs (AMD EPYC).", "r²SCAN single point, with a search for lower states, in our DFT code, 6 runs (54 atoms): 35 to 95 s each on 8 vCPUs (AMD EPYC).", "r²SCAN single point of a reference in our DFT code, 2 runs (2 to 4 atoms): 4 s each on 8 vCPUs (AMD EPYC).", "G₀W₀ of the host in our DFT code (2 atoms): 6 s on 16 vCPUs (AMD EPYC).", "G₀W₀ of a doped supercell in our DFT code, 3 runs (54 atoms): 197 to 663 s each on 16 vCPUs (Intel Xeon)."]}